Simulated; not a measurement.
{"formula": "Cs2OsOCl5", "space_group": "I4mm", "property": "relaxed structure and formation energy", "method": {"name": "r²SCAN+rVV10", "program": "dft"}, "notes": ["A learned potential took the relaxation's first steps, and DFT finished it. No distortion of lower symmetry was looked for, except any that an order of spins or orbitals brings, so the crystal may be unstable against one.", "The values with spin–orbit coupling rest on a further run, with no atom moved and the spins started along c. All the others leave it out.", "The hull is built from a list of measured and predicted phases of these elements, in the same method. Most of those were relaxed by a learned potential and then loosely by DFT, which in a few left the potential's cell as it was.", "In our tests the cohesive energies of 22 transition metals missed by 0.4 eV per atom on average, and a compound carries its elements' errors in proportion.", "A label such as Cl1 counts that element's sites, in the structure's order.", "The formation energy is relative to bcc Cs, hcp Os, O₂ molecules and Cl₂ molecules.", "Our list of phases has no other structure of this formula, so none was compared.", "Its gap is called direct or indirect in the zone of the magnetic cell, which is twice as large as the crystal's primitive cell and folds its bands.", "Without a U, the gap in r²SCAN+rVV10 of a compound with moments on an open d shell can be several times too narrow.", "The magnetic orders were compared without spin–orbit coupling, which is strong on Os, and can change which is lowest.", "r²SCAN+rVV10 can choose the wrong magnetic order, or give one to a crystal that really has none."], "structure": {"cell": {"a": 6.926, "c": 10.507}, "sites": [["Cs", "4b", 0, 0.5, 0], ["Os", "2a", 0, 0, 0.2395], ["O", "2a", 0, 0, 0.0684], ["Cl", "2a", 0, 0, 0.4743], ["Cl", "8c", 0.2392, 0.2392, 0.2478]], "relaxed_in": "r²SCAN+rVV10", "before_relaxation": {"source": "a calculated one from the Alexandria database", "space_group": "I4mm", "cell": {"a": 7.496, "c": 10.226}, "sites": [["Cs", "4b", 0, 0.5, 0], ["Os", "2a", 0, 0, 0.2373], ["O", "2a", 0, 0, 0.0662], ["Cl", "2a", 0, 0, 0.4745], ["Cl", "8c", 0.2248, 0.2248, 0.2497]]}}, "values": {"formation_energy_eV_per_atom": -1.531, "energy_above_hull_meV_per_atom": 37, "cohesive_energy_eV_per_atom": 3.7, "band_gap_eV": 0.65, "gap_is_direct": false, "least_direct_gap_eV": 0.66, "density_g_per_cm3": 4.28, "volume_Å3_per_atom": 28.0, "magnetic_order": "antiferromagnetic", "kind_of_order_is_decided_in_this_method": true, "net_moment_μB_per_formula_unit": 0.0, "formation_energy_with_spin_orbit_eV_per_atom": -1.537, "band_gap_with_spin_orbit_eV": 0.55, "dimensions_of_bonding": 3, "is_polar": true, "nearest_neighbours_Å": {"Os–O": 1.8, "Os–Cl": 2.34, "Cs–Cl": 3.47}, "neighbours": {"Cs": "10 Cl (2 at 3.47, 4 at 3.58 and 4 at 3.61 Å) and 2 O at 3.54 Å [CsCl₁₀O₂ cuboctahedron]", "Os": "1 O at 1.80 Å and 5 Cl (4 at 2.34 and 1 at 2.47 Å) [OsOCl₅ octahedron]", "O": "1 Os at 1.80 Å and 4 Cs at 3.54 Å", "Cl1": "1 Os at 2.47 Å and 4 Cs at 3.47 Å", "Cl2": "1 Os at 2.34 Å and 4 Cs (2 at 3.58 and 2 at 3.61 Å)"}, "lowest_mixture_of_other_formulas": [{"formula": "Cs2OsCl6", "space_group": "I4/mmm", "share_of_atoms": 0.75, "formation_energy_eV_per_atom": -1.555, "structure_is_by_analogy": true}, {"formula": "OsO4", "space_group": "C2/c", "share_of_atoms": 0.139, "formation_energy_eV_per_atom": -1.022, "structure_is_from": "the Materials Project"}, {"formula": "CsCl", "space_group": "Pm-3m", "share_of_atoms": 0.111, "formation_energy_eV_per_atom": -2.341, "structure_is_from": "the Materials Project"}], "energy_above_that_mixture_meV_per_atom": 37}, "notes_on_the_results": {"on_the_method": {"known_error": "On compounds with a large volume per atom in our tests, it missed measured formation enthalpies by 0.06 eV per atom and volumes by 1.7% on average. Its competing phases and elements may have used any of our builds. Put on one zero, their energies agreed within 0.13 meV per atom in nine of ten, but about one magnetic run in fifty ended in another state."}}, "run_times": {"relaxation_and_ground_state": ["The learned potential PET-MAD, first guess at the structure, which DFT may not use (9 atoms): 18 s on 4 vCPUs (AMD EPYC).", "r²SCAN+rVV10 single point, 18 runs (9 atoms): from 14 s (75 k-points, spin-polarised, light settings) to 51 s (6×6×6 k-mesh, spin-polarised) on 4 vCPUs (Intel Xeon), summing to 8.6 min.", "r²SCAN+rVV10 single point, 9 runs (spin-polarised): from 13 s (18 atoms, 64 k-points, light settings) to 38 s (18 atoms, 81 k-points) on 16 vCPUs (Intel Xeon), summing to 3.1 min.", "r²SCAN+rVV10 relaxation, 8 runs (spin-polarised): from 12 s (9 atoms, 75 k-points, 4 steps) to 57 s (18 atoms, 32 k-points, 7 steps) on 16 vCPUs (Intel Xeon), summing to 3.8 min.", "r²SCAN+rVV10 single point, 2 runs (spin-polarised, light settings): 34 s (18 atoms, 64 k-points) and 63 s (36 atoms, 32 k-points) on 16 vCPUs (Intel Xeon).", "r²SCAN+rVV10 single point with band energies, 3 runs (18 atoms, spin-polarised): from 21 s (32 k-points, bands at 12 k-points) to 52 s (72 k-points, bands at 67 k-points) on 16 vCPUs (Intel Xeon), summing to 99 s.", "r²SCAN+rVV10+SOC single point with band energies (18 atoms, 32 k-points, bands at 12 k-points): 83 s on 16 vCPUs (Intel Xeon).", "Together these used 3.7 vCPU-hours."]}}